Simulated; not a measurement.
{"formula": "ScTiCu4Al2", "space_group": "P4/mmm", "property": "orbital make-up of the electronic states", "method": {"name": "r²SCAN, with Löwdin's projections of the states", "program": "our DFT code", "known_error": "In our tests on 61 crystals, our DFT code and VASP agreed within 0.05 eV on a centre and 1 point on a share nine times in ten, but another choice of orbitals often changes a share by 10 to 60% of itself, and typically moves a centre by 0.1 eV, or by 0.3 for an early metal's d and 0.7 for a metal's p."}, "notes": ["Our DFT code projects the states on free atoms' orbitals, made orthogonal by Löwdin's method, and our own script averages over energy, so counts and shares are approximate.", "A shell's centre is the mean energy of the middle 80% of its filled states, over all its element's atoms, and its marks are the means around their 10% and 90% points. Its count includes its share of the bonds, so a formally empty shell has one too.", "Energies are from the Fermi level, and states are counted down to −12 eV, or −17 for Sc 3d, Ti 3d and Al 3p. A shell may have gaps between its marks, so its centre is a mean and needn't be a level. Weight in a distant band can pull a mark far out, and the centre too.", "Densities of states are of both spins, and are converged to about 5%, except beside narrow peaks and in dips. Those at the Fermi level are averaged over about 0.1 eV, so beside a steep edge they take in its tail.", "The rest of the states lies in shells that aren't named, such as most elements' outer s, or in no orbital, as between the atoms. Most metals' empty p shells aren't projected on, so their neighbours' counts and shares take in part of that weight.", "The d shell of Sc is wide enough to take in part of the neighbours' states, so its weight in the filled states and at the Fermi level can be too high."], "values": {"filled_shells": {"Sc 3d": {"electrons_per_atom": 2.1, "centre_eV": -2.42, "lower_mark_eV": -5.6, "upper_mark_eV": -0.4}, "Ti 3d": {"electrons_per_atom": 3.1, "centre_eV": -2.21, "lower_mark_eV": -5.1, "upper_mark_eV": -0.4}, "Cu 3d": {"electrons_per_atom": 9.7, "centre_eV": -3.75, "lower_mark_eV": -4.6, "upper_mark_eV": -2.8}, "Al 3p": {"electrons_per_atom": 2.9, "centre_eV": -3.31, "lower_mark_eV": -6.2, "upper_mark_eV": -0.9}}, "states_at_the_fermi_level_per_eV_per_atom": 0.25, "mean_states_per_eV_per_atom_in_ranges_from_the_fermi_level": {"−1.5 to 0 eV": 0.45, "−0.3 to 0 eV": 0.26, "0 to 0.3 eV": 0.29, "0 to 1.5 eV": 0.54}, "shares_at_the_fermi_level_percent": {"Ti 3d": 32, "Sc 3d": 21, "Al 3p": 18, "Cu 3d": 13, "the rest": 17}, "states_at_the_fermi_level_per_eV_per_atom_of_its_element": {"Sc 3d": 0.42, "Ti 3d": 0.65, "Cu 3d": 0.064, "Al 3p": 0.18}}, "structure": {"cell": {"a": 4.294, "c": 6.054}, "sites": [["Sc", "1a", 0, 0, 0], ["Ti", "1d", 0.5, 0.5, 0.5], ["Cu", "4i", 0, 0.5, 0.2628], ["Al", "1b", 0, 0, 0.5], ["Al", "1c", 0.5, 0.5, 0]], "relaxed_in": "r²SCAN", "starting_structure": "a calculated one from the Open Quantum Materials Database"}, "ground_state": {"method": "r²SCAN", "program": "our DFT code", "energy_above_hull_meV_per_atom": 0, "magnetic_order": "none"}, "notes_on_the_results": {"notes": ["Within 1.5 eV of the Fermi level the density of states, per eV and atom and averaged over about 0.1 eV, is highest (1.04) at +1.10 eV. Within 1.5 eV of the Fermi level it is lowest (0.25) at the Fermi level."]}, "run_times": {"this_property": ["Our DFT code, r²SCAN single point with density of states (8 atoms, 384 k-points, 2,475-point k-mesh for the density of states): 30 s on 4 vCPUs (AMD EPYC)."]}}